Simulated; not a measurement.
{"formula": "Sc2CrFe3", "space_group": "P6_3/mmc", "property": "vacancy", "of": {"defect": "Sc vacancy", "charge": 0}, "method": {"name": "r²SCAN supercell, relaxed in a fixed cell", "program": "dft", "known_error": "In 25 pure metals the vacancy's energy was 0.3 eV from the measured one on average and up to 1.1 eV off; no alloy or metallic compound was checked, and of magnetic compounds only two oxides, whose O vacancies were 0.3 and 0.9 eV too high."}, "notes": ["It is in a ferrimagnetic supercell of 48 atoms that repeats every 9.6 Å.", "The remaining notes are on the crystal's structure and ground state.", "r²SCAN puts the magnetic metals Cr, Fe and Co too low in energy beside many of their compounds, so one that has been made can seem unstable, most of all where that element is among its competing phases.", "r²SCAN can give a metal moments that are too large, or that the real one lacks, and can choose the wrong order."], "caution": "Some of these results are doubtful; see the notes after them.", "values": {"formation_energy_with_its_atom_put_in_its_element_eV": 3.15, "the_same_with_no_atom_moved_eV": 3.37, "element_as": "hcp Sc (space group P6_3/mmc, ferromagnetic in r²SCAN, unlike the real metal; the moments lower that metal by about 40 meV per Sc atom)", "change_of_net_moment_muB": -1.4}, "structure": {"cell": {"a": 5.04, "c": 8.215}, "sites": [["Sc", "4f", "1/3", "2/3", 0.0647], ["Cr", "2a", 0, 0, 0], ["Fe", "6h", 0.8274, 0.6548, 0.25]], "relaxed_in": "r²SCAN", "starting_structure": "a calculated one from the Alexandria database"}, "ground_state": {"method": "r²SCAN", "program": "dft", "energy_above_hull_meV_per_atom": 85, "magnetic_order": "ferrimagnetic"}, "notes_on_the_results": {"notes": ["Relaxing moves the nearest atoms: 9 Fe by 0.05 Å outwards; 3 Cr by 0.04 Å inwards; 4 Sc by 0.12 to 0.27 Å inwards.", "A learned potential (PET-OMat) gave DFT its first guess, and found no other low minimum by pushing the atoms around this vacancy.", "The crystal lies above a mixture that has elemental Sc, so Sc's chemical potential in it may be above the element's, which would raise the energy by as much."]}, "run_times": {"this_property": ["The learned potential PET-OMat, relaxations of a supercell with a vacancy (47 atoms, 1 defect position): 30 s on 16 vCPUs (AMD EPYC).", "r²SCAN relaxation in a fixed cell, 2 runs (3×3×3 k-mesh, spin-polarised, 4 steps): 3.4 min (47 atoms) and 7.3 min (48 atoms) on 16 vCPUs (Intel Xeon).", "r²SCAN single point, 3 runs (spin-polarised): from 50 s (12 atoms, 864 k-points) to 11 min (47 atoms, 6×6×6 k-mesh) on 16 vCPUs (Intel Xeon), summing to 13 min.", "r²SCAN single point (12 atoms, 108 k-points, spin-polarised): 24 s on 4 vCPUs (Intel Xeon).", "Together these used 6.6 vCPU-hours.", "Its runs, timed or not, include those on the perfect crystal, but not any shared ones behind its element's energy."]}}